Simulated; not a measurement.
{"series": "Ions by the loss of I from CFₙClI, in the gas", "what_changes": "the number of F ligands, n", "about": "These values are gathered from the members' own records, and the series may have further members that aren't given here. A pair of members is compared in the methods that have both. The methods disagree on it if two put it in opposite orders, each by more than any stated margin, and it's otherwise too close to tell if one is within that margin. Signs are counted likewise. A percentage is null where the mean size is within the margin. Agreement between methods doesn't show that they're right.", "quantities": [{"quantity": "the threshold at 0 K of dissociative attachment, with the electron on what is lost, in eV", "methods_and_checks": ["A threshold is the least energy that an electron has to bring for the parts at rest, with no barrier or resonance calculated, and a negative one means that the step gives out energy. Single points in PySCF, in a triple-zeta basis with diffuse functions (quadruple zeta for CCSD(T)), on ωB97X-D3(BJ) structures, with a shared spin–orbit shift and, unless the value is vertical, zero-point energy. A member may never have been made. Each ion has the lowest form that any start reached. Other isomers weren't searched for, and may lie lower. Thresholds of attachment aren't checked against measurements."], "members": [{"member": "e⁻ + CClI → CCl + I⁻", "ωB97M-V": -1.1, "PBE0-D3(BJ)": -0.96, "r²SCAN-D4": -0.98, "B2GP-PLYP-D3(BJ)": -1.03, "CCSD(T)": -1.04}, {"member": "e⁻ + CFClI → CFCl + I⁻", "ωB97M-V": -1.82, "PBE0-D3(BJ)": -1.44, "r²SCAN-D4": -1.47, "B2GP-PLYP-D3(BJ)": -1.6, "CCSD(T)": -1.79}, {"member": "e⁻ + CF2ClI → CF2Cl + I⁻", "ωB97M-V": -0.88, "PBE0-D3(BJ)": -0.97, "r²SCAN-D4": -1.06, "B2GP-PLYP-D3(BJ)": -0.92, "CCSD(T)": -0.89}], "agreement": {"margin": 0.05, "all methods": {"on_each_member's_sign": {"agree": 3, "disagree": 0}, "on_each_pair's_order": {"agree": 2, "disagree": 1}}, "PBE0-D3(BJ) against ωB97M-V": {"on_each_member's_sign": {"agree": 3, "disagree": 0}, "on_each_pair's_order": {"agree": 2, "disagree": 0, "too_close_to_tell": 1}, "mean_difference": 0.143, "mean_absolute_difference_as_percent_of_the_mean_size": 16.1, "mean_absolute_difference_in_changes_between_members_as_percent_of_their_mean_size": 50.0}, "r²SCAN-D4 against ωB97M-V": {"on_each_member's_sign": {"agree": 3, "disagree": 0}, "on_each_pair's_order": {"agree": 2, "disagree": 1}, "mean_difference": 0.0967, "mean_absolute_difference_as_percent_of_the_mean_size": 17.1, "mean_absolute_difference_in_changes_between_members_as_percent_of_their_mean_size": 56.4}, "B2GP-PLYP-D3(BJ) against ωB97M-V": {"on_each_member's_sign": {"agree": 3, "disagree": 0}, "on_each_pair's_order": {"agree": 3, "disagree": 0}, "mean_difference": 0.0833, "mean_absolute_difference_as_percent_of_the_mean_size": 8.7, "mean_absolute_difference_in_changes_between_members_as_percent_of_their_mean_size": 27.7}, "CCSD(T) against ωB97M-V": {"on_each_member's_sign": {"agree": 3, "disagree": 0}, "on_each_pair's_order": {"agree": 3, "disagree": 0}, "mean_difference": 0.0267, "mean_absolute_difference_as_percent_of_the_mean_size": 2.6, "mean_absolute_difference_in_changes_between_members_as_percent_of_their_mean_size": 7.4}}}, {"quantity": "the threshold at 0 K of dissociative ionisation, in eV", "methods_and_checks": ["A threshold is the least energy that an electron has to bring for the parts at rest, with no barrier or resonance calculated, and a negative one means that the step gives out energy. Single points in PySCF, in a triple-zeta basis with diffuse functions (quadruple zeta for CCSD(T)), on ωB97X-D3(BJ) structures, with a shared spin–orbit shift and, unless the value is vertical, zero-point energy. A member may never have been made. Each ion has the lowest form that any start reached. Other isomers weren't searched for, and may lie lower. The check that follows covers only the members that are marked as within it. On 16 measured thresholds of dissociative ionisation (of halomethanes, three hydrides and three carbonyls), ωB97M-V is off by a mean of 0.25 eV (2.1%), which passes the limit of 3% that was set beforehand, as do its trends."], "members": [{"member": "e⁻ + CClI → CCl⁺ + I + 2 e⁻", "note": "It's within the check.", "ωB97M-V": 10.62, "PBE0-D3(BJ)": 11.08, "r²SCAN-D4": 11.12, "B2GP-PLYP-D3(BJ)": 10.77, "CCSD(T)": 10.69}, {"member": "e⁻ + CFClI → CFCl⁺ + I + 2 e⁻", "ωB97M-V": 11.22, "PBE0-D3(BJ)": 11.43, "r²SCAN-D4": 11.36, "B2GP-PLYP-D3(BJ)": 11.29, "CCSD(T)": 11.31}, {"member": "e⁻ + CF2ClI → CF2Cl⁺ + I + 2 e⁻", "note": "It's within the check.", "ωB97M-V": 10.42, "PBE0-D3(BJ)": 10.54, "r²SCAN-D4": 10.51, "B2GP-PLYP-D3(BJ)": 10.5, "CCSD(T)": 10.56}], "agreement": {"margin": 0.05, "all methods": {"on_each_member's_sign": {"agree": 3, "disagree": 0}, "on_each_pair's_order": {"agree": 3, "disagree": 0}}, "PBE0-D3(BJ) against ωB97M-V": {"on_each_member's_sign": {"agree": 3, "disagree": 0}, "on_each_pair's_order": {"agree": 3, "disagree": 0}, "mean_difference": 0.263, "mean_absolute_difference_as_percent_of_the_mean_size": 2.4, "mean_absolute_difference_in_changes_between_members_as_percent_of_their_mean_size": 42.5}, "r²SCAN-D4 against ωB97M-V": {"on_each_member's_sign": {"agree": 3, "disagree": 0}, "on_each_pair's_order": {"agree": 3, "disagree": 0}, "mean_difference": 0.243, "mean_absolute_difference_as_percent_of_the_mean_size": 2.3, "mean_absolute_difference_in_changes_between_members_as_percent_of_their_mean_size": 51.2}, "B2GP-PLYP-D3(BJ) against ωB97M-V": {"on_each_member's_sign": {"agree": 3, "disagree": 0}, "on_each_pair's_order": {"agree": 3, "disagree": 0}, "mean_difference": 0.1, "mean_absolute_difference_as_percent_of_the_mean_size": 0.9, "mean_absolute_difference_in_changes_between_members_as_percent_of_their_mean_size": 10.0}, "CCSD(T) against ωB97M-V": {"on_each_member's_sign": {"agree": 3, "disagree": 0}, "on_each_pair's_order": {"agree": 3, "disagree": 0}, "mean_difference": 0.1, "mean_absolute_difference_as_percent_of_the_mean_size": 0.9, "mean_absolute_difference_in_changes_between_members_as_percent_of_their_mean_size": 8.8}}}, {"quantity": "the threshold at 0 K of dissociative attachment, with the electron on what remains, in eV", "methods_and_checks": ["A threshold is the least energy that an electron has to bring for the parts at rest, with no barrier or resonance calculated, and a negative one means that the step gives out energy. Single points in PySCF, in a triple-zeta basis with diffuse functions (quadruple zeta for CCSD(T)), on ωB97X-D3(BJ) structures, with a shared spin–orbit shift and, unless the value is vertical, zero-point energy. A member may never have been made. Each ion has the lowest form that any start reached. Other isomers weren't searched for, and may lie lower. Thresholds of attachment aren't checked against measurements."], "members": [{"member": "e⁻ + CClI → CCl⁻ + I", "ωB97M-V": 0.67, "PBE0-D3(BJ)": 0.74, "r²SCAN-D4": 0.66, "B2GP-PLYP-D3(BJ)": 0.7, "CCSD(T)": 0.74}, {"member": "e⁻ + CFClI → CFCl⁻ + I", "ωB97M-V": 0.11, "PBE0-D3(BJ)": 0.38, "r²SCAN-D4": 0.28, "B2GP-PLYP-D3(BJ)": 0.22, "CCSD(T)": 0.15}, {"member": "e⁻ + CF2ClI → CF2Cl⁻ + I", "ωB97M-V": -0.04, "PBE0-D3(BJ)": 0.2, "r²SCAN-D4": 0.07, "B2GP-PLYP-D3(BJ)": 0.05, "CCSD(T)": 0.01}], "agreement": {"margin": 0.05, "all methods": {"on_each_member's_sign": {"agree": 2, "disagree": 0, "too_close_to_tell": 1}, "on_each_pair's_order": {"agree": 3, "disagree": 0}}, "PBE0-D3(BJ) against ωB97M-V": {"on_each_member's_sign": {"agree": 2, "disagree": 0, "too_close_to_tell": 1}, "on_each_pair's_order": {"agree": 3, "disagree": 0}, "mean_difference": 0.193, "mean_absolute_difference_as_percent_of_the_mean_size": 70.7, "mean_absolute_difference_in_changes_between_members_as_percent_of_their_mean_size": 28.2}, "r²SCAN-D4 against ωB97M-V": {"on_each_member's_sign": {"agree": 2, "disagree": 0, "too_close_to_tell": 1}, "on_each_pair's_order": {"agree": 3, "disagree": 0}, "mean_difference": 0.09, "mean_absolute_difference_as_percent_of_the_mean_size": 35.4, "mean_absolute_difference_in_changes_between_members_as_percent_of_their_mean_size": 25.4}, "B2GP-PLYP-D3(BJ) against ωB97M-V": {"on_each_member's_sign": {"agree": 2, "disagree": 0, "too_close_to_tell": 1}, "on_each_pair's_order": {"agree": 3, "disagree": 0}, "mean_difference": 0.0767, "mean_absolute_difference_as_percent_of_the_mean_size": 28.0, "mean_absolute_difference_in_changes_between_members_as_percent_of_their_mean_size": 11.3}, "CCSD(T) against ωB97M-V": {"on_each_member's_sign": {"agree": 2, "disagree": 0, "too_close_to_tell": 1}, "on_each_pair's_order": {"agree": 3, "disagree": 0}, "mean_difference": 0.0533, "mean_absolute_difference_as_percent_of_the_mean_size": 19.5, "mean_absolute_difference_in_changes_between_members_as_percent_of_their_mean_size": 4.2}}}]}